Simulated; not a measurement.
{"property": "hyperfine couplings of a paramagnetic defect, as ESR and ENDOR would see them", "host": "α-Al₂O₃", "formula": "Al2O3", "defect": "Cl on a site of O next to Si on a site of Al", "symbol": "Cl_O–Si_Al", "charge": -1, "spin_S": "1/2", "method": "Every coupling is calculated by DFT, and not measured, in the plane-wave PAW program VASP 6.6.1 (a patched build), with the tensors as in Szász, Hornos, Marsman and Gali (Phys. Rev. B 88, 075202). Each is under its method's name: the screened hybrid HSE06; DD-PBE0, an unscreened hybrid with a share of 1/ε∞ = 0.322 of exact exchange (with ε∞ from r²SCAN in our DFT code); the meta-GGA r²SCAN; or the GGA PBEsol. With less exact exchange a trapped carrier tends to spread further. The cell has 190 sites, on r²SCAN's lattice from our DFT code, with the Γ point alone, a cutoff of 400 eV and the PAW files Al_GW, Cl_GW, O and Si_GW. The starting structure and the spin came from an earlier search over sites, shapes and spins, in r²SCAN and HSE06 in our DFT code. HSE06 relaxed it at that spin, aiming at forces under 0.05 eV/Å. Each method was then made self-consistent at that one structure and spin, from HSE06's orbitals. The contact term includes VASP's perturbative term for the core's polarisation at O, which VASP finds with a GGA's potential in every method. It leaves out the frozen core's polarisation at Al, Cl and Si. The calculation is scalar-relativistic, with no spin–orbit coupling, and so has no g shift and no orbital term. It has no vibrations either. Nuclear spins, moments and abundances are from EasySpin's table, after Stone (IAEA INDC(NDS)-0658 and 0650).", "lab_check": "For nuclei other than transition-metal guests' own, the method passed its check against 73 measured couplings of 45 centres: HSE06's median error in a coupling's size was 7%, with 65 within 30%. DD-PBE0's was 7%, r²SCAN's 10% and PBEsol's 19%. HSE06's median error in 16 measured quadrupole couplings' sizes was 8%, and 58 of 71 centres had the point group of their source's model. Signs weren't checked, and many of the measured values were read from abstracts or from others' tables. Another 8 measured centres have no finished calculation.", "known_error": "In tests in HSE06 on a few centres, the largest coupling of the atom with the most spin changed by up to 7% in a cell twice as large (5 centres, in SiC, AlN, Si₃N₄ and HfO₂), by up to 3% with a higher cutoff and finer grids (9 centres), and by under 1% when relaxed further (10). In the first two of those tests, weaker couplings changed by up to 11% and 6%. All of those were at the Γ point. For five more centres in smaller cells of InGaZnO₄, In₂O₃ and ZnO, three of them at a mean-value point, the higher cutoff and finer grids changed none by over 4%. In narrower gaps the spin reaches further, and the errors are larger: for Se⁺ in Si, in PBEsol, 512 sites on a mesh changed the nearest Si's coupling by about 20%, and a weaker one by over a factor of two. Each PAW file was tested on a few small radicals or free ions, against all-electron X2C in PySCF in the same functional, with the coupling's operator by our own code. Each isotope below has VASP's error in a for the worst test with s-like spin, and for the worst with pure p or d spin, whose a comes from polarisation alone, where there was such a test. Those errors are percentages of the all-electron HSE06 value, and a positive one lies on the side away from zero. With p or d spin, much of r²SCAN's and PBEsol's difference from HSE06 in a is this error in the core's treatment, so b and the atoms' spins compare the functionals more fairly. The field gradients weren't tested in that way. Quadrupole couplings of B, Zn, Ga, Ge and In may be somewhat off. Searching 61 defects again, with three times the random moves, found a lower state at 7 of their 183 stable charges (4%).", "definitions": "Couplings are for H = S·A·I, with the state's whole spin S, and include the sign of the isotope's magnetic moment. The isotropic part a is the contact term. The axial part b is half of the dipolar principal value of largest size, so an axial tensor has a + 2b along its axis and a − b across it. At g = 2, 28.0 MHz splits a line by 1 mT. Vzz is the electric field gradient's principal value of largest size, and η is |Vxx − Vyy|/|Vzz|. In the methods other than HSE06, b and Vzz are from the principal values whose axes lie nearest to HSE06's. An atom's spin is the net spin, in electrons, of all the space that is nearer to it than to any other atom, so a vacancy's is shared among its neighbours. The parts by angular momentum are those within its PAW sphere, which misses much of a diffuse orbital and can take in some of a neighbour's. Places are in Å from the defect's middle. They and the axes are in the Cartesian frame of the primitive cell below. A small v is a vacancy.", "notes": ["The quadrupole coupling of Al may be somewhat too small, through its PAW file."], "structure_in_HSE06": {"in_words": "One Cl lies on a 4-fold site of O, with 3 Al at 2.13 to 2.22 Å, 6 O at 2.67 to 2.75 Å and 1 Si at 2.71 Å. One Si lies between the sites, with 3 O at 1.84 to 2.03 Å. A 6-fold site of Al is empty, 1.92 Å from the Cl and 1.03 Å from the Si. Those two atoms are 2.71 Å apart.", "atoms_as_element_x_y_z_spin": ["Cl -0.48 -0.89 -1.14 0.07", "Si 0.25 0.47 1.08 0.55", "O 1.12 2.08 0.92 0.07", "O 1.26 -1.09 0.94 0.04", "O -1.77 0.27 1.00 0.06", "Al 0.33 -2.52 -2.26 0.01", "Al -2.43 -0.97 -0.26 0.00", "O -0.50 1.80 -1.46 0.04", "O 1.81 0.43 -1.44 0.02", "Al 0.33 0.57 -2.60 0.00", "Al 0.23 0.44 3.57 0.05"]}, "spin_on_all_atoms_by_element": {"HSE06": {"Al": 0.07, "Cl": 0.07, "O": 0.31, "Si": 0.55}, "DD-PBE0": {"Al": 0.07, "Cl": 0.07, "O": 0.3, "Si": 0.55}, "r²SCAN": {"Al": 0.07, "Cl": 0.07, "O": 0.31, "Si": 0.55}, "PBEsol": {"Al": 0.09, "Cl": 0.07, "O": 0.32, "Si": 0.52}}, "isotopes": {"²⁹Si": {"I": "1/2", "γ/2π_MHz/T": -8.465, "natural_abundance_percent": 4.6832, "tests_on_radicals": {"with s-like spin": {"all_electron_a_in_HSE06_MHz": -416, "VASP's_error_percent": {"HSE06": 1, "r²SCAN": -5, "PBEsol": 2}}, "with pure p spin": {"all_electron_a_in_HSE06_MHz": -145, "VASP's_error_percent": {"HSE06": 3, "r²SCAN": -15, "PBEsol": 8}}, "VASP's_error_in_b_in_HSE06_percent": -1}}, "³⁵Cl": {"I": "3/2", "γ/2π_MHz/T": 4.177, "Q_barn": -0.0817, "natural_abundance_percent": 75.78, "tests_on_radicals": {"with s-like spin": {"all_electron_a_in_HSE06_MHz": 75.1, "VASP's_error_percent": {"HSE06": 2, "r²SCAN": -10, "PBEsol": 9}}, "with pure p spin": {"all_electron_a_in_HSE06_MHz": -17.0, "VASP's_error_percent": {"HSE06": -28, "r²SCAN": 82, "PBEsol": -97}}, "VASP's_error_in_b_in_HSE06_percent": 0}}, "²⁷Al": {"I": "5/2", "γ/2π_MHz/T": 11.103, "Q_barn": 0.1466, "natural_abundance_percent": 100.0, "tests_on_radicals": {"with s-like spin": {"all_electron_a_in_HSE06_MHz": 640, "VASP's_error_percent": {"HSE06": -1, "r²SCAN": -5, "PBEsol": 0}}, "with pure p spin": {"all_electron_a_in_HSE06_MHz": -118, "VASP's_error_percent": {"HSE06": 4, "r²SCAN": 11, "PBEsol": -4}}, "VASP's_error_in_b_in_HSE06_percent": 0}}, "¹⁷O": {"I": "5/2", "γ/2π_MHz/T": -5.774, "Q_barn": -0.0256, "natural_abundance_percent": 0.038, "tests_on_radicals": {"with s-like spin": {"all_electron_a_in_HSE06_MHz": -275, "VASP's_error_percent": {"HSE06": 3, "r²SCAN": 15, "PBEsol": 6}}, "with pure p spin": {"all_electron_a_in_HSE06_MHz": -58.8, "VASP's_error_percent": {"HSE06": 5, "r²SCAN": 69, "PBEsol": 19}}, "VASP's_error_in_b_in_HSE06_percent": 2}}}, "about_the_shells": "No symmetry was imposed on the runs. The approximate point group has those of the crystal's operations that keep the nearby atoms within 0.07 Å (0.2 Å in a flexible network, if its bonds match), and the main spins and their couplings within 15%, in HSE06 or on a mesh if one was run. Spins and tensors are averaged over it, since the supercell and its k-point often have less symmetry than the defect. Where they split like nuclei by more than that, the group found is too low. A shell is the nuclei of one element that lie about as far from the defect's middle and whose principal values match within about 5% of the largest, by symmetry or by chance. Its values are their mean, and its place, neighbours and axis are those of one of them. Only the defect's own atoms, those with the most spin and the most strongly coupled are given, and none that lies nearly as close to the defect's image in the next cell. The values are for one frozen structure, whose spin can be gathered on fewer atoms than ESR finds. A real centre that hops or tunnels between like distortions shows their average, and one on another of the host's sites may differ.", "approximate_point_group": "C1", "shells": [{"nucleus": "²⁹Si", "count": 1, "role": "the defect's own and the one with the most spin in HSE06", "place_Å": "0.25 0.47 1.08", "neighbours": "3 O at 1.84 to 2.03 Å", "spin_on_each_atom": {"HSE06": 0.548, "DD-PBE0": 0.553, "r²SCAN": 0.55, "PBEsol": 0.52}, "spin_in_its_sphere_in_HSE06": {"s": 0.091, "p": 0.221, "d": 0.009}, "isotropic_a_MHz": {"HSE06": -827, "DD-PBE0": -857, "r²SCAN": -886, "PBEsol": -747}, "axial_b_MHz": {"HSE06": -78.9, "DD-PBE0": -79.4, "r²SCAN": -77.9, "PBEsol": -75.4}, "principal_values_in_HSE06_MHz": [-985, -749, -747], "axis_of_b_in_HSE06": "0.17 -0.02 0.99"}, {"nucleus": "³⁵Cl", "count": 1, "role": "the defect's own", "place_Å": "-0.48 -0.89 -1.14", "from_the_nearest_atom_with_the_most_spin_Å": 2.71, "neighbours": "3 Al at 2.13 to 2.22 Å", "spin_on_each_atom": {"HSE06": 0.071, "DD-PBE0": 0.071, "r²SCAN": 0.073, "PBEsol": 0.074}, "spin_in_its_sphere_in_HSE06": {"s": 0.005, "p": 0.014, "d": 0.019}, "isotropic_a_MHz": {"HSE06": 44.1, "DD-PBE0": 45.5, "r²SCAN": 46.8, "PBEsol": 38.5}, "axial_b_MHz": {"HSE06": 4.51, "DD-PBE0": 4.54, "r²SCAN": 4.49, "PBEsol": 4.54}, "principal_values_in_HSE06_MHz": [53.1, 39.9, 39.3], "axis_of_b_in_HSE06": "0.53 0.40 0.75", "quadrupole_coupling_eQVzz/h_MHz": {"HSE06": 16.2, "DD-PBE0": 16.2, "r²SCAN": 15.6, "PBEsol": 15.5}, "η_in_HSE06": 0.96}, {"nucleus": "²⁷Al", "count": 1, "place_Å": "0.23 0.44 3.57", "from_the_nearest_atom_with_the_most_spin_Å": 2.48, "neighbours": "6 O at 1.87 to 2.21 Å", "spin_on_each_atom": {"HSE06": 0.049, "DD-PBE0": 0.048, "r²SCAN": 0.046, "PBEsol": 0.052}, "spin_in_its_sphere_in_HSE06": {"s": 0.01, "p": 0.011, "d": 0.005}, "isotropic_a_MHz": {"HSE06": 96.4, "DD-PBE0": 93.2, "r²SCAN": 90.5, "PBEsol": 111}, "axial_b_MHz": {"HSE06": 5.72, "DD-PBE0": 5.71, "r²SCAN": 5.38, "PBEsol": 5.61}, "principal_values_in_HSE06_MHz": [108, 90.7, 90.6], "axis_of_b_in_HSE06": "-0.02 0.00 1.00", "quadrupole_coupling_eQVzz/h_MHz": {"HSE06": 0.78, "DD-PBE0": 0.83, "r²SCAN": 0.93, "PBEsol": 0.61}, "η_in_HSE06": 0.74}, {"nucleus": "¹⁷O", "count": 1, "place_Å": "1.12 2.08 0.92", "from_the_nearest_atom_with_the_most_spin_Å": 1.84, "neighbours": "3 Al at 1.83 to 1.94 Å and 1 Si at 1.84 Å", "spin_on_each_atom": {"HSE06": 0.065, "DD-PBE0": 0.066, "r²SCAN": 0.067, "PBEsol": 0.063}, "spin_in_its_sphere_in_HSE06": {"s": 0.006, "p": 0.039}, "isotropic_a_MHz": {"HSE06": -54.3, "DD-PBE0": -55.9, "r²SCAN": -61.1, "PBEsol": -49.1}, "core's_part_of_a_in_HSE06_MHz": 6.38, "axial_b_MHz": {"HSE06": -9.43, "DD-PBE0": -9.65, "r²SCAN": -9.72, "PBEsol": -8.56}, "principal_values_in_HSE06_MHz": [-73.1, -45.2, -44.5], "axis_of_b_in_HSE06": "0.45 0.71 0.55", "quadrupole_coupling_eQVzz/h_MHz": {"HSE06": -1.82, "DD-PBE0": -1.83, "r²SCAN": -1.69, "PBEsol": -1.69}, "η_in_HSE06": 0.61}, {"nucleus": "¹⁷O", "count": 1, "place_Å": "-1.77 0.27 1.00", "from_the_nearest_atom_with_the_most_spin_Å": 2.03, "neighbours": "3 Al at 1.82 to 1.88 Å and 1 Si at 2.03 Å", "spin_on_each_atom": {"HSE06": 0.057, "DD-PBE0": 0.058, "r²SCAN": 0.058, "PBEsol": 0.057}, "spin_in_its_sphere_in_HSE06": {"s": 0.005, "p": 0.034}, "isotropic_a_MHz": {"HSE06": -41.1, "DD-PBE0": -42.7, "r²SCAN": -46.0, "PBEsol": -37.2}, "core's_part_of_a_in_HSE06_MHz": 5.7, "axial_b_MHz": {"HSE06": -8.47, "DD-PBE0": -8.65, "r²SCAN": -8.91, "PBEsol": -7.76}, "principal_values_in_HSE06_MHz": [-58.1, -32.9, -32.4], "axis_of_b_in_HSE06": "0.89 0.20 -0.42", "quadrupole_coupling_eQVzz/h_MHz": {"HSE06": -2.08, "DD-PBE0": -2.11, "r²SCAN": -1.94, "PBEsol": -1.91}, "η_in_HSE06": 0.36}, {"nucleus": "¹⁷O", "count": 1, "place_Å": "1.26 -1.09 0.94", "from_the_nearest_atom_with_the_most_spin_Å": 1.87, "neighbours": "1 Si at 1.87 Å and 3 Al at 1.88 to 1.95 Å", "spin_on_each_atom": {"HSE06": 0.045, "DD-PBE0": 0.045, "r²SCAN": 0.046, "PBEsol": 0.044}, "spin_in_its_sphere_in_HSE06": {"s": 0.003, "p": 0.025}, "isotropic_a_MHz": {"HSE06": -24.2, "DD-PBE0": -25.3, "r²SCAN": -30.2, "PBEsol": -20.2}, "core's_part_of_a_in_HSE06_MHz": 4.3, "axial_b_MHz": {"HSE06": -6.31, "DD-PBE0": -6.46, "r²SCAN": -6.5, "PBEsol": -5.68}, "principal_values_in_HSE06_MHz": [-36.8, -18.1, -17.6], "axis_of_b_in_HSE06": "-0.48 0.71 -0.52", "quadrupole_coupling_eQVzz/h_MHz": {"HSE06": -1.84, "DD-PBE0": -1.86, "r²SCAN": -1.73, "PBEsol": -1.72}, "η_in_HSE06": 0.82}, {"nucleus": "¹⁷O", "count": 1, "place_Å": "2.06 0.52 3.12", "from_the_nearest_atom_with_the_most_spin_Å": 2.72, "neighbours": "4 Al at 1.87 to 1.98 Å", "spin_on_each_atom": {"HSE06": 0.021, "DD-PBE0": 0.021, "r²SCAN": 0.02, "PBEsol": 0.024}, "spin_in_its_sphere_in_HSE06": {"s": 0.003, "p": 0.013}, "isotropic_a_MHz": {"HSE06": -23.4, "DD-PBE0": -23.2, "r²SCAN": -23.2, "PBEsol": -24.7}, "core's_part_of_a_in_HSE06_MHz": 1.97, "axial_b_MHz": {"HSE06": -2.97, "DD-PBE0": -2.91, "r²SCAN": -2.85, "PBEsol": -3.19}, "principal_values_in_HSE06_MHz": [-29.4, -20.5, -20.4], "axis_of_b_in_HSE06": "0.90 0.03 0.43", "quadrupole_coupling_eQVzz/h_MHz": {"HSE06": 2.59, "DD-PBE0": 2.62, "r²SCAN": 2.52, "PBEsol": 2.36}, "η_in_HSE06": 0.49}, {"nucleus": "²⁷Al", "count": 1, "place_Å": "0.33 -2.52 -2.26", "from_the_nearest_atom_with_the_most_spin_Å": 4.49, "neighbours": "5 O at 1.80 to 1.99 Å and 1 Cl at 2.13 Å", "spin_on_each_atom": {"HSE06": 0.009, "DD-PBE0": 0.009, "r²SCAN": 0.01, "PBEsol": 0.011}, "spin_in_its_sphere_in_HSE06": {"s": 0.002, "p": 0.003, "d": 0.001}, "isotropic_a_MHz": {"HSE06": 21.8, "DD-PBE0": 20.5, "r²SCAN": 23.0, "PBEsol": 28.1}, "axial_b_MHz": {"HSE06": 1.39, "DD-PBE0": 1.36, "r²SCAN": 1.45, "PBEsol": 1.48}, "principal_values_in_HSE06_MHz": [24.5, 20.5, 20.3], "axis_of_b_in_HSE06": "-0.61 0.72 0.33", "quadrupole_coupling_eQVzz/h_MHz": {"HSE06": -4.87, "DD-PBE0": -4.9, "r²SCAN": -4.72, "PBEsol": -4.76}, "η_in_HSE06": 0.57}], "agreement_between_methods": {"about": "Each is against HSE06. The overlap is 1 − Σ|s − s′|/Σ(|s| + |s′|) over all atoms, and is 1 where their spins are the same. The counts and the mean are over the shells above that have a principal value of 5 MHz or more in HSE06, and the mean is of the changes' sizes, in the principal value whose axis lies nearest to that of HSE06's largest.", "DD-PBE0": {"overlap_of_the_atoms'_spins": 0.99, "shells_with_the_same_sign_of_a": "8 of 8", "same_strongest_shell": true, "mean_change_in_the_largest_principal_value_percent": 3}, "r²SCAN": {"overlap_of_the_atoms'_spins": 0.99, "shells_with_the_same_sign_of_a": "8 of 8", "same_strongest_shell": true, "mean_change_in_the_largest_principal_value_percent": 8}, "PBEsol": {"overlap_of_the_atoms'_spins": 0.97, "shells_with_the_same_sign_of_a": "8 of 8", "same_strongest_shell": true, "mean_change_in_the_largest_principal_value_percent": 12}}, "host_crystal": {"space_group": "R-3c", "primitive_cell_Å": ["-4.7596 0.0000 0.0000", "2.3798 -4.1219 0.0000", "-2.3798 1.3740 4.3321"], "supercell_matrix": [[-2, -3, -1], [0, 2, -1], [3, 0, -1]], "nearest_image_Å": 12.7}, "run_times": ["a rough start in PBEsol or PBEsol+U, an HSE06 relaxation, and the couplings in HSE06 and then in the three other methods, in VASP (190 atoms): 3,327 s on 16 vCPUs (AMD EPYC)."]}